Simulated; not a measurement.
{"formula": "TlCuTeSe3", "space_group": "Cmcm", "property": "relaxed structure and formation energy", "method": {"name": "r²SCAN+rVV10", "program": "our DFT code"}, "notes": ["A learned potential took the relaxation's first steps, and DFT finished it. No distortion of lower symmetry was looked for, except any that an order of spins or orbitals brings, so the crystal may be unstable against one.", "The values with spin–orbit coupling rest on a further run, with no atom moved. All the others leave it out. In our tests on six compounds, our DFT code and VASP differed by 0.01 eV per atom on average in the coupling's effect on the formation energy.", "The hull is built from a list of measured and predicted phases of these elements, in the same method. Most of those were relaxed by a learned potential and then loosely by DFT, which in a few left the potential's cell as it was.", "In our tests the cohesive energies of 22 transition metals missed by 0.4 eV per atom on average, and a compound carries its elements' errors in proportion.", "Without spin–orbit coupling, which lowers free atoms of Tl, Pb, Bi and Po, the cohesive energy is too high.", "The states at the Fermi level are averaged over about 0.1 eV.", "A label such as Se1 counts that element's sites, in the structure's order.", "The formation energy is relative to hcp Tl, fcc Cu, trigonal Te and trigonal Se.", "Our list of phases has no other structure of this formula, so none was compared."], "values": {"formation_energy_eV_per_atom": -0.183, "energy_above_hull_meV_per_atom": 24, "cohesive_energy_eV_per_atom": 3.03, "band_gap_eV": 0.0, "states_at_fermi_level_per_eV_per_atom": 0.32, "unenhanced_sommerfeld_coefficient_mJ_per_K2_per_mol_of_atoms": 0.76, "density_g_per_cm3": 7.15, "volume_Å3_per_atom": 24.47, "magnetic_order": "none", "formation_energy_with_spin_orbit_eV_per_atom": -0.157, "band_gap_with_spin_orbit_eV": 0.0, "states_at_fermi_level_with_spin_orbit_per_eV_per_atom": 0.33, "dimensions_of_bonding": 3, "is_polar": false, "nearest_neighbours_Å": {"Cu–Se": 2.42, "Te–Se": 2.8, "Tl–Cu": 3.18}, "neighbours": {"Tl": "2 Cu at 3.18 Å and 8 Se (2 at 3.27, 4 at 3.46 and 2 at 3.49 Å) [1 more Se at 3.95 Å]", "Cu": "4 Se (2 at 2.42 and 2 at 2.50 Å) and 2 Tl at 3.18 Å [CuSe₄, with angles of 102, 107 and 141°]", "Te": "6 Se (4 at 2.80 and 2 at 2.83 Å) [TeSe₆ octahedron, angles 85 to 95°]", "Se1": "2 Cu at 2.50 Å (107° apart), 2 Te at 2.83 Å and 2 Tl at 3.27 Å", "Se2": "1 Cu at 2.42 Å, 2 Te at 2.80 Å and 3 Tl (2 at 3.46 and 1 at 3.49 Å)"}, "lowest_mixture_of_other_formulas": [{"formula": "Tl2TeSe3", "space_group": "P-1", "share_of_atoms": 0.385, "formation_energy_eV_per_atom": -0.27, "structure_is_by_analogy": true}, {"formula": "CuSe2", "space_group": "Pnnm", "share_of_atoms": 0.269, "formation_energy_eV_per_atom": -0.147, "structure_is_from": "the Materials Project"}, {"formula": "TlCu2Se2", "space_group": "I4/mmm", "share_of_atoms": 0.192, "formation_energy_eV_per_atom": -0.312, "structure_is_from": "the Materials Project"}, {"formula": "Te2Se", "space_group": "C2", "share_of_atoms": 0.154, "formation_energy_eV_per_atom": -0.019, "structure_is_from": "our own calculations"}], "energy_above_that_mixture_meV_per_atom": 24}, "structure": {"cell": {"a": 4.024, "b": 13.055, "c": 11.18}, "sites": [["Tl", "4c", 0, 0.271, 0.25], ["Cu", "4c", 0, 0.582, 0.25], ["Te", "4a", 0, 0, 0], ["Se", "4c", 0, 0.9681, 0.25], ["Se", "8f", 0, 0.3556, 0.5459]], "relaxed_in": "r²SCAN+rVV10", "before_relaxation": {"source": "a calculated one from the Alexandria database", "space_group": "Cmcm", "cell": {"a": 4.083, "b": 13.391, "c": 11.276}, "sites": [["Tl", "4c", 0, 0.2715, 0.25], ["Cu", "4c", 0, 0.5818, 0.25], ["Te", "4a", 0, 0, 0], ["Se", "4c", 0, 0.9698, 0.25], ["Se", "8f", 0, 0.3577, 0.5453]]}}, "notes_on_the_results": {"notes": ["Through its 8 Se, Tl shares faces with 2 Tl, edges with 4 Tl, 3 Cu and 6 Te, and corners with 4 Cu and 4 Te. Through its 4 Se, Cu shares edges with 3 Tl and 4 Te, and corners with 4 Tl and 2 Cu (Cu–Se–Cu 107°). Through its 6 Se, Te shares edges with 6 Tl, 4 Cu and 2 Te, and corners with 4 Tl and 2 Te (Te–Se–Te 163°).", "No lower state came from starting with parallel or opposed spins."], "on_the_method": {"known_error": "On compounds with a large volume per atom in our tests, it missed measured formation enthalpies by 0.06 eV per atom and volumes by 1.7% on average. Its competing phases and elements may have used any of our builds. Put on one zero, their energies agreed within 0.13 meV per atom in nine of ten, but about one magnetic run in fifty ended in another state."}}, "run_times": {"relaxation_and_ground_state": ["The learned potential PET-MAD, first guess at the structure, which DFT may not use (12 atoms): 14 s on 4 vCPUs (AMD EPYC).", "Our DFT code, r²SCAN+rVV10 single point, 3 runs (12 atoms): from 19 s (108 k-points, light settings) to 26 s (40 k-points, spin-polarised) on 4 vCPUs (Intel Xeon), summing to 68 s.", "Our DFT code, r²SCAN+rVV10 single point, 8 runs (spin-polarised, light settings): from 8 s (12 atoms, 108 k-points) to 37 s (24 atoms, 72 k-points) on 16 vCPUs, summing to 2.3 min.", "Our DFT code, r²SCAN+rVV10 relaxation, 2 runs (12 atoms): 12 s (288 k-points, 5 steps) and 17 s (144 k-points, 6 steps) on 16 vCPUs.", "Our DFT code, r²SCAN+rVV10 single point with band energies (12 atoms, 180 k-points, bands at 160 k-points): 30 s on 16 vCPUs (Intel Xeon).", "Our DFT code, r²SCAN+rVV10 single point with density of states (12 atoms, 96 k-points, 768-point k-mesh for the density of states): 35 s on 16 vCPUs (Intel Xeon).", "Our DFT code, r²SCAN+rVV10+SOC single point with density of states (12 atoms, 96 k-points, 768-point k-mesh for the density of states): 65 s on 16 vCPUs (Intel Xeon).", "Together these used 85 vCPU-minutes."]}}